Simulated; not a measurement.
{"formula": "ZrPd3Ge2", "space_group": "Pmc2_1", "property": "relaxed structure and formation energy", "method": {"name": "r²SCAN", "program": "dft", "known_error": "On alloys and other crystals with few anions or none in our tests, it missed measured formation enthalpies by 0.05 eV per atom and volumes by 1.5% on average. Its competing phases and elements may have used any of our builds. Put on one zero, their energies agreed within 0.13 meV per atom in nine of ten, but about one magnetic run in fifty ended in another state."}, "notes": ["A learned potential took the relaxation's first steps, and DFT finished it. No distortion of lower symmetry was looked for, except any that an order of spins or orbitals brings, so the crystal may be unstable against one.", "The hull is built from a list of measured and predicted phases of these elements, in the same method. Most of those were relaxed by a learned potential and then loosely by DFT, which in a few left the potential's cell as it was.", "In our tests the cohesive energies of 22 transition metals missed by 0.4 eV per atom on average, and a compound carries its elements' errors in proportion.", "The states at the Fermi level are averaged over about 0.1 eV.", "A label such as Pd1 counts that element's sites, in the structure's order.", "The formation energy is relative to ω-Zr (lower in r²SCAN than its usual form), fcc Pd (ferromagnetic in r²SCAN, unlike the real metal; the moments lower that metal by about 10 meV per Pd atom) and diamond Ge.", "Our list of phases has no other structure of this formula, so none was compared."], "structure": {"cell": {"a": 3.745, "b": 7.794, "c": 6.77}, "sites": [["Zr", "2a", 0, 0.0803, 0], ["Pd", "2a", 0, 0.3247, 0.4074], ["Pd", "2b", 0.5, 0.1713, 0.6875], ["Pd", "2b", 0.5, 0.3851, 0.0346], ["Ge", "2a", 0, 0.3939, 0.7623], ["Ge", "2b", 0.5, 0.1408, 0.3018]], "relaxed_in": "r²SCAN", "before_relaxation": {"source": "a calculated one from the Alexandria database", "space_group": "Pmc2_1", "cell": {"a": 3.751, "b": 7.884, "c": 6.817}, "sites": [["Zr", "2a", 0, 0.081, 0], ["Pd", "2a", 0, 0.3241, 0.4045], ["Pd", "2b", 0.5, 0.1731, 0.687], ["Pd", "2b", 0.5, 0.3855, 0.0372], ["Ge", "2a", 0, 0.3938, 0.7619], ["Ge", "2b", 0.5, 0.138, 0.3017]]}}, "values": {"formation_energy_eV_per_atom": -0.639, "energy_above_hull_meV_per_atom": 97, "cohesive_energy_eV_per_atom": 4.93, "band_gap_eV": 0.0, "states_at_fermi_level_per_eV_per_atom": 0.56, "unenhanced_sommerfeld_coefficient_mJ_per_K2_per_mol_of_atoms": 1.32, "density_g_per_cm3": 9.34, "volume_Å3_per_atom": 16.47, "magnetic_order": "none", "dimensions_of_bonding": 3, "is_polar": true, "nearest_neighbours_Å": {"Pd–Ge": 2.4, "Zr–Ge": 2.81}, "neighbours": {"Zr": "5 Ge (2 at 2.81, 2 at 2.88 and 1 at 2.93 Å), 8 Pd at 2.91 to 3.35 Å and 2 Zr at 3.61 Å", "Pd1": "4 Ge (1 at 2.40 and 3 at 2.46 Å), 6 Pd (2 at 2.92, 2 at 3.06 and 2 at 3.18 Å) and 2 Zr at 3.22 and 3.35 Å", "Pd2": "4 Ge (1 at 2.55, 2 at 2.60 and 1 at 2.62 Å), 3 Pd (1 at 2.88 and 2 at 2.92 Å) and 4 Zr (2 at 2.91 and 2 at 2.99 Å)", "Pd3": "5 Ge (3 at 2.63 and 2 at 2.98 Å), 5 Pd (1 at 2.88, 2 at 3.06 and 2 at 3.18 Å) and 2 Zr at 3.03 Å", "Ge1": "8 Pd (6 at 2.40 to 2.63 and 2 at 2.98 Å) and 1 Zr at 2.93 Å", "Ge2": "5 Pd at 2.46 to 2.63 Å and 4 Zr (2 at 2.81 and 2 at 2.88 Å)"}, "shortest_distances_of_other_pairs_Å": {"Ge–Ge": 3.75}, "lowest_mixture_of_other_formulas": [{"formula": "Pd2Ge", "space_group": "P-62m", "share_of_atoms": 0.5, "formation_energy_eV_per_atom": -0.522, "structure_is_from": "the Materials Project"}, {"formula": "ZrPdGe", "space_group": "Pnma", "share_of_atoms": 0.5, "formation_energy_eV_per_atom": -0.95, "structure_is_from": "the Materials Project"}], "energy_above_that_mixture_meV_per_atom": 97}, "notes_on_the_results": {"notes": ["No lower state came from starting with parallel or opposed spins."]}, "run_times": {"relaxation_and_ground_state": ["The learned potential PET-MAD, first guess at the structure, which DFT may not use (12 atoms): 14 s on 4 vCPUs (AMD EPYC).", "r²SCAN single point, 8 runs (12 atoms): from 28 s (192 k-points, light settings) to 88 s (168 k-points, spin-polarised, light settings) on 4 vCPUs (Intel Xeon), summing to 6.7 min.", "r²SCAN single point, 6 runs: from 11 s (12 atoms, 480 k-points) to 84 s (24 atoms, 100 k-points, spin-polarised, light settings) on 16 vCPUs, summing to 4.1 min.", "r²SCAN relaxation, 2 runs (12 atoms, 5 steps): 24 s (480 k-points) and 31 s (200 k-points) on 16 vCPUs (Intel Xeon).", "r²SCAN single point with band energies (12 atoms, 240 k-points, bands at 204 k-points): 14 s on 16 vCPUs (AMD EPYC).", "Together these used 1.9 vCPU-hours."]}}